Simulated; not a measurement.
{"series": "Knocking N, kicked with any ligands of its own, off bare TiN(100), along the normal, after a modification (6 in the cell, or 8.4 per nm²)", "what_changes": "the modifier, and with it the site", "about": "These values are gathered from the members' own records, and the series may have further members that aren't given here. A pair of members is compared in the methods that have both. The methods disagree on it if two put it in opposite orders, each by more than any stated margin, and it's otherwise too close to tell if one is within that margin. Signs are counted likewise. A percentage is null where the mean size is within the margin. Agreement between methods doesn't show that they're right.", "quantities": [{"quantity": "the least kick that takes it off, in eV", "methods_and_checks": ["Molecular dynamics in r²SCAN in VASP, on few k-points, with each threshold found to within 3%. Where surfaces are compared, each has one site, chosen for its few bonds to the host, and beside a foreign atom if any is. It needn't be the easiest site. A group's atoms all get the same velocity, and the threshold for a recoil of just one of them could be quite different. A sample was searched again in other functionals. Three thresholds in r²SCAN were checked against electron-beam damage. A threshold's largest part is the energy to free an atom, which was checked by 24 elements' cohesive energies, without zero-point or spin–orbit terms. In r²SCAN those are a mean of 0.36 eV (6%) off, and the differences between elements 0.51 eV (25%), of which 94% have the right sign. The three thresholds meet the marks that were set beforehand, and those differences miss theirs, of 20%. Neither check has a surface of this sort, so it's unchecked."], "members": [{"member": "added H: NH₃ from atom 59, with 1 bond to Ti", "note": "Its own record lists doubts.", "r²SCAN": 1.47}, {"member": "added O: N from atom 58, with 3 bonds to Ti", "r²SCAN": 9.86}]}, {"quantity": "the frozen removal energy, in eV", "methods_and_checks": ["In VASP, on few k-points. The energy to take the kicked atoms far away with every atom frozen, theirs and the slab's, as single points on the r²SCAN structure. The slab and the free atoms are each neutral, and each the lowest that a few starting spins led to. The other methods start from r²SCAN's electronic states, and only rVV10 has long-range dispersion. Nothing relaxes, so it's more than a desorption energy. It can't be measured."], "members": [{"member": "added H: NH₃ from atom 59, with 1 bond to Ti", "note": "Its own record lists doubts.", "r²SCAN": 1.51, "r²SCAN+rVV10": 1.67, "PBEsol": 1.59, "RPBE": 1.01}, {"member": "added O: N from atom 58, with 3 bonds to Ti", "r²SCAN": 7.43, "r²SCAN+rVV10": 7.58, "PBEsol": 7.98, "RPBE": 6.97}], "agreement": {"margin": 0.1, "all methods": {"on_each_member's_sign": {"agree": 2, "disagree": 0}, "on_each_pair's_order": {"agree": 1, "disagree": 0}}, "r²SCAN+rVV10 against r²SCAN": {"on_each_member's_sign": {"agree": 2, "disagree": 0}, "on_each_pair's_order": {"agree": 1, "disagree": 0}, "mean_difference": 0.155, "mean_absolute_difference_as_percent_of_the_mean_size": 3.5, "mean_absolute_difference_in_changes_between_members_as_percent_of_their_mean_size": 0.2}, "PBEsol against r²SCAN": {"on_each_member's_sign": {"agree": 2, "disagree": 0}, "on_each_pair's_order": {"agree": 1, "disagree": 0}, "mean_difference": 0.315, "mean_absolute_difference_as_percent_of_the_mean_size": 7.0, "mean_absolute_difference_in_changes_between_members_as_percent_of_their_mean_size": 7.9}, "RPBE against r²SCAN": {"on_each_member's_sign": {"agree": 2, "disagree": 0}, "on_each_pair's_order": {"agree": 1, "disagree": 0}, "mean_difference": -0.48, "mean_absolute_difference_as_percent_of_the_mean_size": 10.7, "mean_absolute_difference_in_changes_between_members_as_percent_of_their_mean_size": 0.7}}}]}